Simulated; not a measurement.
{"formula": "TlF3", "space_group": "Im-3", "property": "relaxed structure and formation energy", "method": {"name": "r²SCAN", "program": "our DFT code", "known_error": "On oxides and halides in our tests, it missed measured formation enthalpies by 0.07 eV per atom and volumes by 1% on average. Its competing phases and elements may have used any of our builds. Put on one zero, their energies agreed within 0.13 meV per atom in nine of ten, but about one magnetic run in fifty ended in another state."}, "notes": ["The values with spin–orbit coupling rest on a further run, with no atom moved. All the others leave it out. In our tests on six compounds, our DFT code and VASP differed by 0.01 eV per atom on average in the coupling's effect on the formation energy.", "The hull is built from a list of measured and predicted phases of these elements, in the same method. Most of those were relaxed by a learned potential and then loosely by DFT, which in a few left the potential's cell as it was.", "Without spin–orbit coupling, which lowers free atoms of Tl, Pb, Bi and Po, the cohesive energy is too high.", "The formation energy is relative to hcp Tl and F₂ molecules.", "The gap of a halide in r²SCAN is typically 25 to 35% too narrow, by our tests."], "structure": {"cell": {"a": 8.243}, "sites": [["Tl", "8c", 0.25, 0.25, 0.25], ["F", "24g", 0, 0.188, 0.3008]], "relaxed_in": "r²SCAN", "before_relaxation": {"source": "a calculated one from the Open Quantum Materials Database", "space_group": "Im-3", "cell": {"a": 7.916}, "sites": [["Tl", "8c", 0.25, 0.25, 0.25], ["F", "24g", 0, 0.1657, 0.3196]]}}, "values": {"formation_energy_eV_per_atom": -1.955, "energy_above_hull_meV_per_atom": 51, "cohesive_energy_eV_per_atom": 3.13, "band_gap_eV": 2.2, "gap_is_direct": false, "least_direct_gap_eV": 2.22, "density_g_per_cm3": 6.2, "volume_Å3_per_atom": 17.5, "magnetic_order": "none", "formation_energy_with_spin_orbit_eV_per_atom": -1.921, "band_gap_with_spin_orbit_eV": 2.16, "least_direct_gap_with_spin_orbit_eV": 2.18, "dimensions_of_bonding": 3, "is_polar": false, "nearest_neighbours_Å": {"Tl–F": 2.16}, "neighbours": {"Tl": "6 F at 2.16 Å [TlF₆ octahedron]", "F": "2 Tl at 2.16 Å (144° apart)"}, "lowest_mixture_of_other_formulas": [{"formula": "Tl3F8", "space_group": "Pm-3m", "share_of_atoms": 0.917, "formation_energy_eV_per_atom": -1.94, "structure_is_from": "Alexandria"}, {"formula": "F2", "space_group": "C2/c", "share_of_atoms": 0.083, "formation_energy_eV_per_atom": -0.048, "structure_is_from": "the Materials Project"}], "energy_above_that_mixture_meV_per_atom": -172}, "measured": ["Measured on TlF3 (orthorhombic, Pnma): density 8.65 g/cm³.", "Measured on TlF3 (Pnma): density 8.65 g/cm³ (298 K).", "Measured on TlF3 (orthorhombic, Pnma): formation enthalpy -573 kJ/mol.", "Measured on TlF3 (Pnma): formation enthalpy -573.2 kJ/mol (298 K).", "Measured on TlF3 (orthorhombic, Pnma): formation enthalpy -1.48 eV/atom.", "Measured on TlF3 (Pnma): volume 12.25 Å³/atom (diffraction).", "Measured on TlF3 (Pnma): volume 12.40 Å³/atom (diffraction)."], "notes_on_the_results": {"notes": ["DFT reaches this structure both by itself and after a learned potential has taken the relaxation's first steps. No distortion of lower symmetry was looked for, except any that an order of spins or orbitals brings, so the crystal may be unstable against one.", "Through its 6 F, Tl shares corners with 6 Tl (Tl–F–Tl 144°).", "The crystal lies 51 meV per atom above another structure of this formula, a measured one (COD 1523805) in space group Pnma. That structure has a formation energy of −2.006 eV per atom and 12.5 Å³ per atom, and is listed with 16 atoms in its primitive cell. On its own mesh of k-points, that structure's gap is 2.0 eV in r²SCAN.", "No moments survive from a start with parallel spins.", "The band gap is indirect, from H to Γ. The least direct gap lies at Γ."]}, "run_times": {"relaxation_and_ground_state": ["The learned potential PET-MAD, first guess at the structure, which DFT may not use (16 atoms): 14 s on 4 vCPUs (AMD EPYC).", "Our DFT code, r²SCAN single point, 4 runs (16 atoms): from 9 s (3×3×3 k-mesh) to 11 s (32 k-points, spin-polarised) on 4 vCPUs (Intel Xeon), summing to 41 s.", "Our DFT code, r²SCAN relaxation, 2 runs (16 atoms, 6 steps): 9 s (3×3×3 k-mesh) and 19 s (32 k-points) on 4 vCPUs (Intel Xeon).", "Our DFT code, r²SCAN single point with band energies, 2 runs (16 atoms, 32 k-points): 9 s (bands at 4 k-points) and 11 s (bands at 21 k-points) on 4 vCPUs (Intel Xeon).", "Our DFT code, r²SCAN+SOC single point with band energies (16 atoms, 3×3×3 k-mesh, bands at 6 k-points): 9 s on 16 vCPUs (Intel Xeon).", "Together these used 9.3 vCPU-minutes."]}}